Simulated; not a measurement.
{"formula": "Hf3Ni", "space_group": "Cmcm", "property": "relaxed structure and formation energy", "method": {"name": "r²SCAN", "program": "dft", "known_error": "On alloys and other crystals with few anions or none in our tests, it missed measured formation enthalpies by 0.05 eV per atom and volumes by 1.5% on average. Its competing phases and elements may have used any of our builds. Put on one zero, their energies agreed within 0.13 meV per atom in nine of ten, but about one magnetic run in fifty ended in another state."}, "notes": ["A learned potential took the relaxation's first steps, and DFT finished it. No distortion of lower symmetry was looked for, except any that an order of spins or orbitals brings, so the crystal may be unstable against one.", "The values with spin–orbit coupling rest on a further run, with no atom moved. All the others leave it out.", "The hull is built from a list of measured and predicted phases of these elements, in the same method. Most of those were relaxed by a learned potential and then loosely by DFT, which in a few left the potential's cell as it was.", "In our tests the cohesive energies of 22 transition metals missed by 0.4 eV per atom on average, and a compound carries its elements' errors in proportion.", "The states at the Fermi level are averaged over about 0.1 eV.", "A label such as Hf1 counts that element's sites, in the structure's order.", "The formation energy is relative to hcp Hf and ferromagnetic fcc Ni."], "structure": {"cell": {"a": 3.198, "b": 10.781, "c": 8.895}, "sites": [["Hf", "4c", 0, 0.075, 0.25], ["Hf", "8f", 0, 0.3672, 0.0542], ["Ni", "4c", 0, 0.7703, 0.25]], "relaxed_in": "r²SCAN", "before_relaxation": {"source": "a calculated one from the Alexandria database", "space_group": "Cmcm", "cell": {"a": 3.209, "b": 10.814, "c": 8.931}, "sites": [["Hf", "4c", 0, 0.0741, 0.25], ["Hf", "8f", 0, 0.367, 0.0525], ["Ni", "4c", 0, 0.7703, 0.25]]}}, "values": {"formation_energy_eV_per_atom": -0.235, "energy_above_hull_meV_per_atom": 15, "cohesive_energy_eV_per_atom": 6.17, "band_gap_eV": 0.0, "states_at_fermi_level_per_eV_per_atom": 1.1, "unenhanced_sommerfeld_coefficient_mJ_per_K2_per_mol_of_atoms": 2.59, "density_g_per_cm3": 12.87, "volume_Å3_per_atom": 19.17, "magnetic_order": "none", "formation_energy_with_spin_orbit_eV_per_atom": -0.24, "band_gap_with_spin_orbit_eV": 0.0, "states_at_fermi_level_with_spin_orbit_per_eV_per_atom": 1.11, "dimensions_of_bonding": 3, "is_polar": false, "nearest_neighbours_Å": {"Hf–Ni": 2.59}, "neighbours": {"Hf1": "3 Ni (2 at 2.64 and 1 at 3.28 Å, the nearest two 74° apart) and 10 Hf (6 at 3.20 and 4 at 3.26 Å)", "Hf2": "3 Ni (2 at 2.59 and 1 at 3.08 Å, the nearest two 76° apart) and 10 Hf at 3.02 to 3.48 Å", "Ni": "9 Hf (6 at 2.59 to 2.64 and 3 at 3.08 to 3.28 Å) and 2 Ni at 3.20 Å"}, "lowest_mixture_of_other_formulas": [{"formula": "HfNi", "space_group": "Cmcm", "share_of_atoms": 0.5, "formation_energy_eV_per_atom": -0.5, "structure_is_from": "the Materials Project"}, {"formula": "Hf", "share_of_atoms": 0.5}], "energy_above_that_mixture_meV_per_atom": 15}, "notes_on_the_results": {"notes": ["Learned potentials relaxed some other structures of this formula and put them higher, and DFT didn't calculate them. The nearest are in space groups P6_3/mmc and Pm-3m, and are estimated to lie about 320 and 325 meV per atom higher.", "The relaxed crystal is itself among the listed phases, one from Alexandria.", "No lower state came from starting with parallel or opposed spins."]}, "run_times": {"relaxation_and_ground_state": ["The learned potential PET-OMat, first guess at the structure, which DFT may not use (8 atoms): 8 s on 4 vCPUs (Intel Xeon).", "r²SCAN single point, 17 runs (8 atoms): from 15 s (240 k-points, light settings) to 69 s (240 k-points, spin-polarised, light settings) on 4 vCPUs (AMD EPYC), summing to 11 min.", "r²SCAN single point, 2 runs (16 atoms, 120 k-points, spin-polarised, light settings): 22 to 26 s each on 16 vCPUs (AMD EPYC).", "r²SCAN relaxation (8 atoms, 288 k-points, 5 steps): 15 s on 16 vCPUs (AMD EPYC).", "r²SCAN single point with band energies (8 atoms, 288 k-points, bands at 274 k-points): 17 s on 16 vCPUs (AMD EPYC).", "r²SCAN single point with density of states (8 atoms, 108 k-points, 864-point k-mesh for the density of states): 26 s on 4 vCPUs (AMD EPYC).", "r²SCAN+SOC single point with density of states (8 atoms, 108 k-points, 864-point k-mesh for the density of states): 31 s on 16 vCPUs (AMD EPYC).", "Together these used 76 vCPU-minutes."]}}